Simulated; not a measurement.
{"formula": "C14H14N2O2S2", "space_group": "P-1", "property": "effective masses", "method": {"name": "r²SCAN+rVV10 without spin–orbit coupling or phonons, as the bare bands' conductivity masses, averaged over each edge's carriers at 300 K", "program": "The DFT code and BoltzTraP2 26.3.1"}, "notes": ["A carrier's mass is the harmonic mean over directions.", "The distance to the next band is the least at one k-point, among the states within 0.1 eV of the edge.", "Values are capped at 50 mₑ. A heavier mass is only rough, and the interpolation's noise can make it far too light.", "Coordinates of k are in the reciprocal axes of the conventional cell.", "The remaining notes are on the crystal's structure and ground state.", "In a crystal of molecules, the gap in r²SCAN+rVV10 was typically 35 to 45% narrower than by G₀W₀ in our tests."], "values": {"electron_mass_mₑ": 5.7, "electron_masses_by_direction_mₑ": {"at 8° from the normal to the ab plane": 3.4, "at 8° from [110]": 4.6, "at 16° from [1−10]": "over 50"}, "electron_density_of_states_mass_mₑ": 7.0, "effective_density_of_conduction_states_at_300_K_per_cm3": 4.7e+20, "conduction_bottom_at": "zone-boundary point k = (0, 0.5, −0.5)", "distance_to_the_next_conduction_band_eV": 0.03, "hole_mass_mₑ": 7.3, "hole_masses_by_direction_mₑ": {"at 4° from [1−10]": 2.6, "at 15° from [110]": 44, "at 11° from the normal to the ab plane": "over 50"}, "hole_density_of_states_mass_mₑ": 9.7, "effective_density_of_valence_states_at_300_K_per_cm3": 7.6e+20, "valence_top_at": "zone-boundary point k = (0, 0.5, −0.5)", "distance_to_the_next_valence_band_eV": 0.0}, "structure": {"cell": {"a": 7.502, "b": 9.677, "c": 10.719, "alpha": 105.62, "beta": 104.47, "gamma": 99.51}, "sites": [["C", "2i", -0.0059, 0.4775, 0.3235], ["C", "2i", 0.0084, 0.2385, 0.9353], ["C", "2i", 0.0407, 0.2401, 0.5544], ["C", "2i", 0.076, 0.0346, 0.7836], ["C", "2i", 0.0831, 0.0615, 0.2154], ["C", "2i", 0.1209, 0.1845, 0.8587], ["C", "2i", 0.134, 0.741, 0.43], ["C", "2i", 0.1506, 0.8587, 0.0646], ["C", "2i", 0.1499, 0.5979, 0.3714], ["C", "2i", 0.1799, 0.4997, 0.6634], ["C", "2i", 0.1985, 0.359, 0.6008], ["C", "2i", 0.1969, 1.0083, 0.139], ["C", "2i", 0.3003, 0.8702, 0.4702], ["C", "2i", 0.3578, 0.7024, 0.9969], ["H", "2i", 0.0074, 0.3672, 0.2774], ["H", "2i", 0.054, 0.13, 0.5061], ["H", "2i", 0.0435, 0.3549, 0.9949], ["H", "2i", 0.1654, 0.9928, 0.7248], ["H", "2i", 0.1218, 0.178, 0.2752], ["H", "2i", 0.244, 0.2595, 0.8568], ["H", "2i", 0.2763, 0.852, 0.9095], ["H", "2i", 0.2856, 0.5798, 0.3627], ["H", "2i", 0.2845, 0.9692, 0.5402], ["H", "2i", 0.334, 0.344, 0.5891], ["H", "2i", 0.3214, 0.0816, 0.1376], ["H", "2i", 0.3151, 0.8953, 0.3791], ["H", "2i", 0.4321, 0.8456, 0.5187], ["H", "2i", 0.4851, 0.4266, 0.0854], ["O", "2i", 0.3276, 0.7846, 0.7368], ["O", "2i", 0.4663, 0.3879, 0.3113], ["N", "2i", 0.2647, 0.8068, 0.9834], ["N", "2i", 0.4509, 0.658, 0.9026], ["S", "2i", 0.3752, 0.6316, 0.1246], ["S", "2i", 0.3811, 0.6486, 0.7384]], "relaxed_in": "r²SCAN+rVV10", "starting_structure": "a measured one from the Crystallography Open Database"}, "ground_state": {"method": "r²SCAN+rVV10", "program": "dft", "energy_above_hull_meV_per_atom": 210, "magnetic_order": "none"}, "notes_on_the_results": {"notes": ["Electrons, whose edge lies at the zone-boundary point k = (0, 0.5, −0.5): 3.38 mₑ at 8° from the normal to the ab plane, 4.64 at 8° from [110] and 53 at 16° from [1−10], with a harmonic mean of 5.65. Their density-of-states mass, with all bands and valleys, is 7.02 mₑ. At the edge's own wavevector, the next band lies 0.21 eV higher. Among the states within 0.1 eV of the edge, that vertical distance falls to about 0.03 eV.", "Holes, whose edge lies at the zone-boundary point k = (0, 0.5, −0.5): 2.62 mₑ at 4° from [1−10], 44.0 at 15° from [110] and 170 at 11° from the normal to the ab plane, with a harmonic mean of 7.31. Their density-of-states mass, with all bands and valleys, is 9.69 mₑ. At the edge's own wavevector, the next band lies 0.16 eV lower. Among the states within 0.1 eV of the edge, that vertical distance falls to zero.", "The remaining notes are on the crystal's structure and ground state.", "Its volume ends 8% smaller than in the measured structure from which it began. The calculation leaves out thermal and zero-point expansion."], "on_the_method": {"known_error": "We have no test on crystals of molecules or on bands as narrow as its electrons' and holes', whose masses depend strongly on the functional, and whose real carriers often hop as small polarons."}}, "run_times": {"this_property": ["r²SCAN+rVV10 single point with band energies, 6 runs (68 atoms, 18 k-points): from 8 s (bands at 1 k-point) to 73 s (bands at 320 k-points) on 16 vCPUs, summing to 3.8 min.", "BoltzTraP2, band interpolation and Boltzmann transport (68 atoms, 6 bands, 572 irreducible k-points): 5 s on 4 vCPUs (AMD EPYC).", "Together these used 61 vCPU-minutes."]}}